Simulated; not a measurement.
{"formula": "YGa5Al", "space_group": "P4/mmm", "property": "optical response and colour of a metal", "method": {"name": "r²SCAN", "program": "dft", "known_error": "In our tests on 21 metals, its reflectance near 633 nm missed the measured one by 4 percentage points in the median, but by 19 to 28 in copper, TiN and AuAl₂, and in an earlier test by 38 in VN."}, "notes": ["The spectrum is that of independent particles, without local fields or spin–orbit coupling. The free electrons' damping isn't calculated, but taken as 0.1 eV. The transitions between bands are smeared by 0.1 eV, and their lifetimes, which would smooth peaks and dips, are left out.", "A reflectance is a flat surface's at normal incidence, and the colour is that of its mirror reflection in daylight. They and ε are means over polarisations. The film is free-standing and has that mean ε, and the sunlight is AM1.5G. The sphere is far smaller than the wavelength, and a value for a range is a mean over photon energy.", "The lowest plasmon is taken as the first energy at which ε₁ rises through zero with an ε₂ under 2, or under 5 if that zero is sharp. The strongest peak of energy loss can lie far higher. Over 8 eV ε₁ often grazes zero, so the plasmon can be many eV wide, and another zero could have counted. Its energy hasn't been tested against measurement."], "structure": {"cell": {"a": 4.092, "c": 8.018}, "sites": [["Y", "1a", 0, 0, 0], ["Ga", "1c", 0.5, 0.5, 0], ["Ga", "4i", 0, 0.5, 0.2855], ["Al", "1d", 0.5, 0.5, 0.5]], "relaxed_in": "r²SCAN", "starting_structure": "a calculated one from the Alexandria database"}, "values": {"unscreened_plasma_energy_of_free_electrons_eV": 6.17, "least_unscreened_plasma_energy_over_polarisations_eV": 5.7, "polarisation_of_plasmon_and_onset": "across c", "lowest_plasmon_eV": 14.19, "interband_onset_eV": null, "reflectance_percent": {"450 nm": 79, "550 nm": 77, "633 nm": 76, "650 nm": 76}, "permittivity_at_633_nm": {"ε1": -25, "ε2": 42}, "interband_ε2": {"0.5 eV": 59, "0.75 eV": 59, "1 eV": 62, "1.25 eV": 69, "1.5 eV": 59, "2 eV": 40, "3 eV": 11, "5 eV": 4.3}, "plasmonic_quality_−ε1/ε2_at_633_nm": 0.59, "colour_CIELAB": {"L*": 90, "a*": -1, "b*": -1, "C*": 1}, "sunlight_absorbed_by_an_opaque_piece_percent": 24, "daylight_through_a_10_nm_film_percent": 9, "width_of_hyperbolic_range_eV": 0.0, "absorption_of_a_small_sphere_in_water_um2_per_um3": {"400 to 700 nm": 6.9, "700 to 1350 nm": 2.2}, "mean_interband_ε2_from_800_to_2500_nm": 62}, "ground_state": {"method": "r²SCAN", "program": "dft", "energy_above_hull_meV_per_atom": 120, "magnetic_order": "none"}, "notes_on_the_results": {"notes": ["The free electrons' plasma energy is 6.17 eV (6.4 across c and 5.7 along c). The plasmon is given for light polarised across c, where the crystal conducts best. That polarisation's ε₁ first rises through zero at 1.03 eV, but with an ε₂ of 60 that is too damped to count as a plasmon. The lowest zero that is sharp, or has little loss, is the plasmon at 14.19 eV.", "Up to 8 eV, the mean ε₂ of the transitions between bands has a local peak of 70 at 1.3 eV. For light polarised across c, the ε₂ of the transitions between bands is already over 1 at 0.3 eV, the lowest energy that is looked at, so no onset is given. A clear window, in which it stays under 1 just above the plasmon, is looked for only where the plasmon lies under 5 eV.", "At 633 nm, depending on the polarisation, it reflects 75% across c and 78% along c, a contrast of 3 points.", "The absorption of a small sphere of it in water has no strong, clear peak between 0.5 and 5 eV, but rises to 92 μm² per μm³ by 5 eV. The sphere's plasmon needs ε₁ near −3.5 and a small ε₂.", "From 1.03 eV to 1.24 eV, ε₁ is negative for one polarisation and positive for another. But to count as hyperbolic it has to be larger in size than ε₂ in both, and no such range is 0.05 eV wide. Within that stretch it comes nearest at 1.16 eV, where ε is 3.6 + 64i across c and −9.4 + 72i along c."]}, "run_times": {"this_property": ["r²SCAN single point with independent-particle optics (7 atoms, 432 k-points, 87 bands, k·p interpolation between the k-points): 63 s on 4 vCPUs (Intel Xeon)."]}}